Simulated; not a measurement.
{"formula": "BaSrY4Cu2O10", "space_group": "Pmc2_1", "property": "effective masses", "method": {"name": "r²SCAN without spin–orbit coupling or phonons, as the bare bands' conductivity masses, averaged over each edge's carriers at 300 K", "program": "The DFT code and BoltzTraP2 26.3.1"}, "notes": ["A carrier's mass is the harmonic mean over directions.", "The distance to the next band is the least at one k-point, among the states within 0.1 eV of the edge.", "The masses are averaged over magnetic domains.", "The moments are held in their order, which a real crystal may have lost at 300 K. Another order, even of nearly the same energy, can halve or double a heavy mass.", "Values are capped at 50 mₑ. A heavier mass is only rough, and the interpolation's noise can make it far too light.", "The remaining notes are on the crystal's structure and ground state.", "r²SCAN can choose the wrong magnetic order, or give one to a crystal that really has none."], "caution": "Some of these results are doubtful; see the notes after them.", "values": {"electron_mass_mₑ": 19, "electron_masses_by_direction_mₑ": {"along a": 10, "along c": 18, "along b": "over 50"}, "electron_density_of_states_mass_mₑ": 14, "effective_density_of_conduction_states_at_300_K_per_cm3": 1.3e+21, "distance_to_the_next_conduction_band_of_its_spin_eV": 0.0, "hole_mass_mₑ": 20, "hole_masses_by_direction_mₑ": {"along c": 12, "along a": 22, "along b": 48}, "hole_density_of_states_mass_mₑ": 16, "effective_density_of_valence_states_at_300_K_per_cm3": 1.5e+21, "distance_to_the_next_valence_band_of_its_spin_eV": 0.0}, "structure": {"cell": {"a": 5.632, "b": 7.13, "c": 12.071}, "sites": [["Ba", "2a", 0, 0.1826, 0.0001], ["Sr", "2b", 0.5, 0.3296, 0.185], ["Y", "2a", 0, 0.3551, 0.6682], ["Y", "2a", 0, 0.3635, 0.3812], ["Y", "2b", 0.5, 0.1346, 0.8062], ["Y", "2b", 0.5, 0.1455, 0.5205], ["Cu", "2a", 0, 0.0334, 0.2544], ["Cu", "2b", 0.5, 0.4687, 0.9321], ["O", "2a", 0, 0.328, 0.193], ["O", "2b", 0.5, 0.1736, 0.9985], ["O", "4c", 0.2424, 0.0863, 0.6618], ["O", "4c", 0.2471, 0.1054, 0.3658], ["O", "4c", 0.2582, 0.4007, 0.8189], ["O", "4c", 0.2583, 0.4174, 0.5277]], "relaxed_in": "r²SCAN", "starting_structure": "a calculated one from the Materials Project"}, "ground_state": {"method": "r²SCAN", "program": "dft", "energy_above_hull_meV_per_atom": 21, "magnetic_order": "antiferromagnetic"}, "notes_on_the_results": {"notes": ["Electrons: 10.2 mₑ along a, 18.5 along c and 240 along b, with a harmonic mean of 19.1. Their density-of-states mass, with all bands and valleys, is 13.6 mₑ. Two bands of one spin meet at the edge, to within 5 meV.", "The gap of these bands, 1.63 eV, is well under HSE06's, 3.82, but HSE06 can overstate the gaps of such compounds, so either may be the nearer.", "The magnetic cell is twice as large as the crystal's primitive cell. That folds the bands, so the next band can be the same one, brought from another wavevector.", "The remaining notes are on the crystal's structure and ground state.", "Without a U, the gap in r²SCAN of a compound with moments on an open d shell can be several times too narrow."], "on_the_method": {"known_error": "We have no test on magnets or on bands as narrow as its electrons' and holes', whose masses depend strongly on the functional, and whose real carriers often hop as small polarons."}}, "run_times": {"this_property": ["r²SCAN single point with band energies, 11 runs (72 atoms, 48 k-points, spin-polarised): from 2.9 min (bands at 24 k-points) to 11 min (bands at 108 k-points) on 16 vCPUs, summing to 80 min.", "BoltzTraP2, band interpolation and Boltzmann transport (72 atoms, 30 bands, 187 irreducible k-points): 6 s on 4 vCPUs (AMD EPYC).", "Together these used 21 vCPU-hours."]}}